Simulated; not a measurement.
{"formula": "RbUTiO5", "space_group": "C2/c", "property": "magnetic ordering temperature, exchange couplings and magnons", "method": {"name": "r²SCAN+U (U = 1 eV on uranium and 1.4 eV on Ti) fit to collinear orders' energies, with a classical Monte Carlo", "program": "The DFT code and UppASD 6.0.2", "known_error": "Our tests had too few crystals with such spins to give its error."}, "notes": ["These values belong to the calculated collinear order, which may well not be the real one, and another order would have others.", "The couplings are from the energies of collinear orders, with the relaxed crystal held. 16 runs were made, in cells of up to 32 atoms. The k-meshes have 18 to 36 points.", "The Curie–Weiss temperature is much rougher than an ordering temperature, and can have the wrong sign where couplings compete.", "With the same couplings, quantum spins S would have mean-field and Curie–Weiss temperatures (S + 1)/S times as large as these classical ones.", "With a U the couplings and magnons may still be too strong. Classical spins order too low, which can hide that in the temperature.", "The remaining notes are on the crystal's structure and ground state.", "The ground state's moments on uranium are the spins alone, without the orbital moments that spin–orbit coupling brings. The real moments on uranium, and their order, may be quite different, or they may vanish.", "In our tests on UO₂, CeO₂ and CeF₃, the gap in r²SCAN+U was about 1 to 3 eV too narrow (against the measured gaps in Chen and Kaltsoyannis, J. Phys. Chem. C 126, 11426, 2022; Lukens et al., Chemical Science, 2023; and Itoh et al., Journal of Luminescence, 2009).", "With spin–orbit coupling a gap in r²SCAN+U is usually too narrow, so it needn't be nearer the real one than the gap without.", "r²SCAN+U can choose the wrong magnetic order, or give one to a crystal that really has none."], "caution": "Some of these results are doubtful; see the notes after them.", "values": {"neel_temperature_K": null}, "structure": {"cell": {"a": 7.541, "b": 9.97, "c": 8.034, "beta": 115.4}, "sites": [["Rb", "4e", 0, 0.3332, 0.25], ["U", "4a", 0, 0, 0], ["Ti", "4e", 0, 0.6904, 0.25], ["O", "4e", 0, 0.06, 0.25], ["O", "8f", 0.0834, 0.2014, 0.6117], ["O", "8f", 0.1979, 0.4213, 0.8946]], "relaxed_in": "r²SCAN+U (U = 1 eV on uranium and 1.4 eV on Ti)", "starting_structure": "a calculated one from the Alexandria database"}, "ground_state": {"method": "r²SCAN+U", "program": "dft", "energy_above_hull_meV_per_atom": 41, "magnetic_order": "antiferromagnetic"}, "notes_on_the_results": {"notes": ["Because of the f moments of U, none of the figures below is given as a value.", "They are fitted to E = −Σ J e·e over pairs of unit vectors, so a positive J favours parallel spins. There are 7 couplings, out to 8.0 Å, which take in those of longer bonds. Of the couplings, 1 is too small to tell from none, and taken as none. The fit misses the energies by 0.00 meV per spin, where those energies span 5.0 meV per spin. The spins are U 1.0 μB, by the orders' net moments. Spin–orbit coupling is left out, and the functional describes the f moments of U badly, so what follows may be far from the truth.", "The chief couplings in meV, each with the first atom's number of such neighbours and how their spins lie: U–U −2.48 (2 at 4.02 Å, opposed), +0.01 (2 at 6.25 Å, parallel), 0.00 (2 at 6.25 Å, parallel), 0.00 (4 at 6.50 Å, opposed), 0.00 (2 at 6.86 Å, opposed), +0.03 (2 at 8.03 Å, parallel).", "All of one atom's couplings add up to: U +5.04 meV. In such a sum each counts as positive where it favours this order. In the model, parallel spins lie 4.9 meV per spin above this order, with the structure held.", "In the model this order is stable against every small turn, so no spiral, canting or other order lies lower.", "In a classical Monte Carlo (UppASD) it orders at 1.7 K, against 20 K in mean field. Its couplings of over a twentieth of the strongest join the spins only into chains. The Monte Carlo's figure then rests on what little holds the order together, and on the shape of the sample that was simulated, so it isn't given as a value. Whether and where the real crystal orders would also depend on quantum fluctuations and on the anisotropy, which is left out. The Curie–Weiss temperature is −19 K for these classical spins.", "Magnons, by UppASD's linear spin-wave theory without anisotropy: their band is 10 meV wide, and long waves travel at 6.2 km/s in the fastest direction and 0.10 in the slowest."]}, "run_times": {"this_property": ["r²SCAN+U single point, 15 runs (spin-polarised): from 22 s (32 atoms, 18 k-points) to 85 s (32 atoms, 24 k-points) on 16 vCPUs, summing to 11 min.", "r²SCAN+U single point (16 atoms, 36 k-points, spin-polarised): 46 s on 4 vCPUs (Intel Xeon).", "UppASD, classical Heisenberg Monte Carlo temperature scan with the model's ground state and spin waves (2 spins and 14 couplings per cell, supercells of some thousands of spins): 27 s on 16 vCPUs (AMD EPYC).", "Together these used 3.2 vCPU-hours."]}}